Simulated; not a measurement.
{"formula": "SrCu6Ge2", "space_group": "P4/mmm", "property": "optical response and colour of a metal", "method": {"name": "r²SCAN", "program": "dft", "known_error": "In our tests on 21 metals, its reflectance near 633 nm missed the measured one by 4 percentage points in the median, but by 19 to 28 in copper, TiN and AuAl₂, and in an earlier test by 38 in VN."}, "notes": ["The spectrum is that of independent particles, without local fields or spin–orbit coupling. The free electrons' damping isn't calculated, but taken as 0.1 eV. The transitions between bands are smeared by 0.1 eV, and their lifetimes, which would smooth peaks and dips, are left out.", "A reflectance is a flat surface's at normal incidence, and the colour is that of its mirror reflection in daylight. They and ε are means over polarisations. The film is free-standing and has that mean ε, and the sunlight is AM1.5G. The sphere is far smaller than the wavelength, and a value for a range is a mean over photon energy.", "r²SCAN puts the filled d bands of Cu too high, so any transitions from them begin too low, in a true metal by some tenths of an eV.", "The lowest plasmon is taken as the first energy at which ε₁ rises through zero with an ε₂ under 2, or under 5 if that zero is sharp. The strongest peak of energy loss can lie far higher. Over 8 eV ε₁ often grazes zero, so the plasmon can be many eV wide, and another zero could have counted. Its energy hasn't been tested against measurement."], "structure": {"cell": {"a": 4.192, "c": 7.885}, "sites": [["Sr", "1a", 0, 0, 0], ["Cu", "1b", 0, 0, 0.5], ["Cu", "1d", 0.5, 0.5, 0.5], ["Cu", "4i", 0, 0.5, 0.3287], ["Ge", "2h", 0.5, 0.5, 0.1684]], "relaxed_in": "r²SCAN", "starting_structure": "a calculated one from the Alexandria database"}, "values": {"unscreened_plasma_energy_of_free_electrons_eV": 5.48, "least_unscreened_plasma_energy_over_polarisations_eV": 5.04, "polarisation_of_plasmon_and_onset": "across c", "lowest_plasmon_eV": 14.02, "interband_onset_eV": null, "reflectance_percent": {"450 nm": 54, "550 nm": 61, "633 nm": 63, "650 nm": 63}, "permittivity_at_633_nm": {"ε1": -9.0, "ε2": 17}, "interband_ε2": {"0.5 eV": 47, "0.75 eV": 52, "1 eV": 30, "1.25 eV": 25, "1.5 eV": 16, "2 eV": 15, "3 eV": 7.8, "5 eV": 6.0}, "plasmonic_quality_−ε1/ε2_at_633_nm": 0.54, "colour_CIELAB": {"L*": 82, "a*": -3, "b*": 5, "C*": 6}, "sunlight_absorbed_by_an_opaque_piece_percent": 35, "daylight_through_a_10_nm_film_percent": 28, "width_of_hyperbolic_range_eV": 0.0, "absorption_of_a_small_sphere_in_water_um2_per_um3": {"400 to 700 nm": 22, "700 to 1350 nm": 6.1}, "mean_interband_ε2_from_800_to_2500_nm": 34}, "ground_state": {"method": "r²SCAN", "program": "dft", "energy_above_hull_meV_per_atom": 52, "magnetic_order": "none"}, "notes_on_the_results": {"notes": ["The free electrons' plasma energy is 5.48 eV (5.7 across c and 5.0 along c). The plasmon is given for light polarised across c, where the crystal conducts best. That polarisation's ε₁ first rises through zero at 1.54 eV, but with an ε₂ of 14 that is too damped to count as a plasmon. The lowest zero that is sharp, or has little loss, is the plasmon at 14.02 eV.", "For light polarised across c, the ε₂ of the transitions between bands is already over 1 at 0.3 eV, the lowest energy that is looked at, so no onset is given. A clear window, in which it stays under 1 just above the plasmon, is looked for only where the plasmon lies under 5 eV.", "At 633 nm, by axis, ε is −5.5 + 17i across c and −16 + 17i along c. Depending on the polarisation, it reflects 58% across c and 73% along c, a contrast of 15 points.", "The absorption of a small sphere of it in water has no strong, clear peak between 0.5 and 5 eV, but rises to 75 μm² per μm³ by 5 eV. The sphere's plasmon needs ε₁ near −3.5 and a small ε₂.", "From 1.54 eV to 1.71 eV, ε₁ is negative for one polarisation and positive for another, and that is the widest of several such stretches. But to count as hyperbolic it has to be larger in size than ε₂ in both, and no such range is 0.05 eV wide. Within that stretch it comes nearest at 1.60 eV, where ε is 0.89 + 16i across c and −26 + 20i along c."]}, "run_times": {"this_property": ["r²SCAN single point with independent-particle optics (9 atoms, 432 k-points, 127 bands, k·p interpolation between the k-points): 92 s on 4 vCPUs (AMD EPYC)."]}}